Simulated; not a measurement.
{"formula": "Ti6ZnIn", "space_group": "P4/mmm", "property": "magnetocrystalline anisotropy and orbital moments", "method": {"name": "r²SCAN with spin–orbit coupling, in the projected form, by second variation, summed by tetrahedra, without the spins' canting", "program": "dft", "known_error": "On 20 ferromagnetic metals in our tests, given their measured structures and orders, it had the measured easy direction for 16 and the anisotropy constant within a factor of two for 10, but another order can reverse its sign. r²SCAN has no unique form for spins that can tilt. On 60 random magnets with small cells, in the DFT code but with smearing, older PAW data and coarser k-meshes, the spin–orbit part in its multicollinear form, which we trust less, differed from the projected form's by a median of 21%, and had the other sign for 6."}, "notes": ["The anisotropy is for 0 K, and includes the dipolar energy. We haven't tested the orbital moments against measurements.", "The remaining notes are on the crystal's structure and ground state.", "r²SCAN can give a metal moments that are too large, or that the real one lacks, and can choose the wrong order."], "caution": "The crystal's structure or ground state is in some doubt; see the notes after the results.", "structure": {"cell": {"a": 4.115, "c": 8.097}, "sites": [["Ti", "1a", 0, 0, 0], ["Ti", "1b", 0, 0, 0.5], ["Ti", "4i", 0, 0.5, 0.2405], ["Zn", "1c", 0.5, 0.5, 0], ["In", "1d", 0.5, 0.5, 0.5]], "relaxed_in": "r²SCAN", "starting_structure": "a calculated one from the Alexandria database"}, "values": {"anisotropy_constant_MJ_per_m3": -0.012, "anisotropy_energy_meV_per_magnetic_atom": -0.0025, "easy_plane_at_right_angles_to": "c", "direction_is_clear_of_the_k_point_error": false, "orbital_moments_μB": {"spins along c": {"Ti3": -0.009}, "spins along a": {"Ti3": -0.014}}}, "ground_state": {"method": "r²SCAN", "program": "dft", "energy_above_hull_meV_per_atom": 24, "magnetic_order": "antiferromagnetic", "kind_of_order_is_decided_in_this_method": false}, "notes_on_the_results": {"notes": ["In the calculated order, spins are opposed in all of the Ti3–Ti3 pairs at 2.91 Å and in all at 3.89 Å. An element's sites are numbered as they come in the structure. The real crystal's pattern can be another.", "Spin–orbit coupling is added to the collinear state by second variation. In r²SCAN the spin moments within atomic spheres are Ti3 ±0.69 μB.", "The spins come out lying in the plane at right angles to c. Along c they cost 0.0025 meV per magnetic atom more, so K = −0.0118 MJ/m³, to within about 0.0108 from the k-points and how they are summed. K is too near its error, so which direction is easier isn't settled.", "In meV per magnetic atom, the energy along a less that along c is made of −0.0048 from spin–orbit coupling in second variation with smearing, −0.0002 from removing the smearing and +0.0025 from the dipolar fields between the atoms (without a sample's shape). Half the change in each element's spin–orbit energy is Ti −0.0040, Zn +0.0006, In −0.0014. That splits what two elements cause together equally between them, and would add up to the first part if second order were exact.", "Orbital moments are means over a site's atoms, projected on orthogonalised (Löwdin) atomic orbitals, in second variation, and positive where parallel to the atom's spin.", "The dipolar part is summed over the spin density of the run without spin–orbit coupling. It leaves out each atom's field on itself, taking an atom to be all the points that lie nearest to it. With touching spheres as the atoms, it would be +0.0030 meV per magnetic atom, in place of +0.0025.", "In its projected form, r²SCAN sees the spin density only along the direction that is being tested, so a tilt of the spins away from that direction has no exchange field. Symmetry lets the spins cant when they lie along some of these directions. The projected form leaves out the energy of that canting, which can exceed the whole anisotropy, and reverse its sign.", "The finest k-mesh has 3,240 points. The directions' energies are summed on it by tetrahedra, which have no smearing but converge more slowly with the k-mesh. The density, the spin and orbital moments and the elements' shares have a Gaussian smearing of 0.1 eV. The PAW data and the cutoff, of 396 eV, are the defaults of the DFT code.", "The remaining notes are on the crystal's structure and ground state.", "The magnetic order is undecided, since the lowest states are too close to rank with confidence.", "Against the structure on which the magnetic orders were first compared, the lowest one's relaxation strains the crystal by up to 1.9%."]}, "run_times": {"this_property": ["r²SCAN single point (8 atoms, 405 k-points, spin-polarised): 35 s on 4 vCPUs (Intel Xeon).", "NumPy and SciPy, dipolar sum over the spin density: 5 s on 4 vCPUs (Intel Xeon).", "r²SCAN single point with force-theorem magnetic anisotropy, continued from the converged state (8 atoms, 405 k-points, 3,240-point k-mesh for the non-self-consistent bands, spin-polarised): 6.0 min on 4 vCPUs (Intel Xeon).", "Together these used 27 vCPU-minutes."]}}